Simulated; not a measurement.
{"formula": "PbZnIn2O6", "space_group": "R3", "property": "band gap", "method": {"name": "HSE06, without phonons or spin–orbit coupling, but for the values that name the coupling", "program": "dft", "known_error": "In our tests on 31 oxides and halides of Zn, Cd, Ga, In, Ge, Sn or Sb, HSE06's gap was nearly always narrower than the measured one, by 0.55 eV on average."}, "notes": ["The change that spin–orbit coupling makes to the gap is from HSE06 made self-consistent with it."], "values": {"band_gap_eV": 1.88, "gap_type": "direct", "valence_top_at": "Γ", "conduction_bottom_at": "Γ", "least_direct_gap_eV": 1.88, "band_gap_with_spin_orbit_eV": 1.88, "least_direct_gap_with_spin_orbit_eV": 1.88}, "structure": {"cell": {"a": 5.476, "c": 14.501}, "sites": [["Pb", "3a", 0, 0, 0], ["Zn", "3a", 0, 0, 0.4944], ["In", "3a", 0, 0, 0.2128], ["In", "3a", 0, 0, 0.7146], ["O", "9b", 0.0071, 0.7027, 0.1079], ["O", "9b", 0.0396, 0.3725, 0.2734]], "relaxed_in": "r²SCAN", "starting_structure": "a calculated one from the Alexandria database"}, "ground_state": {"method": "r²SCAN", "program": "dft", "energy_above_hull_meV_per_atom": 33, "band_gap_eV": 0.91, "band_gap_with_spin_orbit_eV": 0.91, "magnetic_order": "none"}, "run_times": {"this_property": ["HSE06 single point with band energies (10 atoms, 5×5×5 k-mesh, bands at 4 k-points): 63 s on 16 vCPUs (Intel Xeon).", "HSE06 single point (10 atoms, 3×3×3 k-mesh): 6 s on 16 vCPUs (Intel Xeon).", "HSE06+SOC single point (10 atoms, 3×3×3 k-mesh): 1.7 min on 16 vCPUs (Intel Xeon).", "Together these used 46 vCPU-minutes."]}}